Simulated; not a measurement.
{"formula": "ZnGa2Te4", "space_group": "I-4", "property": "Raman spectrum", "method": {"name": "harmonic modes at Γ, from force constants by displacements in r²SCAN+rVV10, and Born charges and Raman tensors by perturbation theory in r²SCAN, with Placzek's formula for a powder's areas at 532 nm and 300 K, off resonance", "program": "The DFT code, with our own scripts for the modes, their symmetries and their areas", "known_error": "In our tests on 40 insulators, half of 110 measured Raman lines were met within 1.4%, and nine in ten within 7%; the line of largest area was the one that is measured strongest in 8 of 10 crystals (whose spectra we took from memory), and no efficiency was set against a measured one."}, "notes": ["Strongest means of largest area. Widths aren't calculated, and a narrow line may stand taller.", "Only a few kinds of bond are examined in naming a mode's motion, so it may also stretch others.", "The values leave out spin–orbit coupling.", "The remaining notes are on the crystal's structure and ground state.", "The gap in r²SCAN+rVV10 is typically 20 to 30% too narrow, by our tests.", "With spin–orbit coupling a gap in r²SCAN+rVV10 is usually too narrow, so it needn't be nearer the real one than the gap without."], "caution": "Some of these results are doubtful; see the notes after them.", "structure": {"cell": {"a": 5.971, "c": 11.811}, "sites": [["Zn", "2a", 0, 0, 0], ["Ga", "2b", 0, 0, 0.5], ["Ga", "2c", 0, 0.5, 0.25], ["Te", "8g", 0.2327, 0.2645, 0.6335]], "relaxed_in": "r²SCAN+rVV10", "starting_structure": "a calculated one from the Materials Project"}, "values": {"lines_allowed_by_symmetry": 13, "strongest_line_cm-1": 107, "strongest_line_percent_of_area": 52, "strongest_line_efficiency_1e-9_per_cm_per_sr": 10000, "total_efficiency_1e-9_per_cm_per_sr": 19000, "lines": [{"frequency_cm-1": 61, "symmetry": "E", "area_percent_of_strongest": 20, "kinetic_energy_and_motion": "Te 70%, Ga 16%"}, {"frequency_cm-1": 76, "symmetry": "B", "area_percent_of_strongest": 3, "kinetic_energy_and_motion": "Te 51%, Zn 28%, Ga 21%"}, {"frequency_cm-1": 79, "symmetry": "E", "area_percent_of_strongest": 21, "kinetic_energy_and_motion": "Te 67%, Ga 24%"}, {"frequency_cm-1": 97, "symmetry": "B", "area_percent_of_strongest": 10, "kinetic_energy_and_motion": "Te 75%, Ga 24%"}, {"frequency_cm-1": 107, "symmetry": "A", "area_percent_of_strongest": 100, "kinetic_energy_and_motion": "Te 100%"}, {"frequency_cm-1": 133, "symmetry": "A", "area_percent_of_strongest": 21, "kinetic_energy_and_motion": "Te 100%"}, {"frequency_cm-1": 145, "symmetry": "A", "area_percent_of_strongest": 1, "kinetic_energy_and_motion": "Te 100%"}, {"frequency_cm-1": 166, "symmetry": "E", "area_percent_of_strongest": 4, "kinetic_energy_and_motion": "Zn 67%, Te 33%; stretches Zn–Te"}, {"frequency_cm-1": 183, "symmetry": "B", "area_percent_of_strongest": 2, "kinetic_energy_and_motion": "Te 44%, Zn 29%, Ga 27%; stretches Zn–Te and Ga–Te"}, {"frequency_cm-1": 187, "symmetry": "B", "area_percent_of_strongest": 4, "kinetic_energy_and_motion": "Te 36%, Ga 35%, Zn 29%; stretches Ga–Te and Zn–Te"}, {"frequency_cm-1": 197, "symmetry": "E", "area_percent_of_strongest": 4, "kinetic_energy_and_motion": "Ga 65%, Te 35%; stretches Ga–Te"}, {"frequency_cm-1": 209, "symmetry": "E", "area_percent_of_strongest": 1, "kinetic_energy_and_motion": "Ga 75%, Te 24%; stretches Ga–Te"}, {"frequency_cm-1": 217, "symmetry": "B", "area_percent_of_strongest": "<1", "kinetic_energy_and_motion": "Ga 73%, Te 23%; stretches Ga–Te"}], "optical_modes_by_where_symmetry_allows_them": {"Raman": "3A", "Raman and infrared": "5B + 5E"}, "mean_electronic_permittivity": 9.07}, "ground_state": {"method": "r²SCAN+rVV10", "program": "dft", "energy_above_hull_meV_per_atom": 0, "magnetic_order": "none"}, "notes_on_the_results": {"notes": ["In the vibration at 107 cm⁻¹, with the largest move of an atom taken as 0.1 Å, the first-order changes of length include +0.02 to +0.05 Å for Ga–Te (2.63 Å long) and +0.04 Å for Zn–Te (2.65 Å long).", "With a least direct gap of only 1.58 eV in r²SCAN+rVV10, the Raman strengths are rough, and in our test a gap of 1.2 eV gave ZnO the wrong strongest line. They grow fast as a gap narrows, so any error in the gap shows in them, and a laser of 2.33 eV that is near the real gap, or above it, gives other strengths, by resonance.", "Polar modes are given at their transverse frequencies, with only the Raman area that is scattered within about 15 cm⁻¹ of those. Their longitudinal and oblique waves scatter at other frequencies, up to 226 cm⁻¹, and are left out of the lines, the total and the shares.", "A separate calculation of its harmonic spectrum, by frozen waves, found no imaginary mode at its own wavevectors."]}, "run_times": {"this_property": ["r²SCAN+rVV10 finite-difference Γ-point phonons with their ground state (7 atoms, 75 k-points): 44 s on 16 vCPUs (AMD EPYC).", "r²SCAN DFPT permittivity and Born charges with their ground state (7 atoms, 75 k-points, 7×7×7 k-mesh for the density and further k-points of its own for the field's response): 2.4 min on 4 vCPUs (Intel Xeon 6975P-C).", "r²SCAN DFPT Raman tensors and χ⁽²⁾ with their ground state (7 atoms, 4×4×4 k-mesh, 7×7×7 k-mesh for the density and further k-points of its own for the field's response): 9.8 min on 16 vCPUs (AMD EPYC).", "Together these used 3.0 vCPU-hours."]}}